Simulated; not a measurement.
{"formula": "PdAuZn", "space_group": "I4mm", "property": "orbital make-up of the electronic states", "method": {"name": "r²SCAN, with Löwdin's projections of the states", "program": "our DFT code", "known_error": "In our tests on 61 crystals, our DFT code and VASP agreed within 0.05 eV on a centre and 1 point on a share nine times in ten, but another choice of orbitals often changes a share by 10 to 60% of itself, and typically moves a centre by 0.1 eV, or by 0.3 for an early metal's d and 0.7 for a metal's p."}, "notes": ["Our DFT code projects the states on free atoms' orbitals, made orthogonal by Löwdin's method, and our own script averages over energy, so counts and shares are approximate.", "A shell's centre is the mean energy of the middle 80% of its filled states, over all its element's atoms, and its marks are the means around their 10% and 90% points. Its count includes its share of the bonds, so a formally empty shell has one too.", "In our tests against measurement (in arXiv:1505.05245 and arXiv:2007.11150), r²SCAN put the d states of Zn and Cd 1.6 to 3.2 eV too high.", "Energies are from the Fermi level, and states are counted down to −12 eV, or −17 for Zn 3d. A shell may have gaps between its marks, so its centre is a mean and needn't be a level. Weight in a distant band can pull a mark far out, and the centre too.", "Densities of states are of both spins, and are converged to about 5%, except beside narrow peaks and in dips. Those at the Fermi level are averaged over about 0.1 eV, so beside a steep edge they take in its tail.", "These states are calculated without spin–orbit coupling, which would split Au 5d."], "caution": "Some of these results are doubtful; see the notes after them.", "values": {"filled_shells": {"Pd 4d": {"electrons_per_atom": 9.5, "centre_eV": -2.84, "lower_mark_eV": -5.2, "upper_mark_eV": -1.5}, "Au 5d": {"electrons_per_atom": 9.8, "centre_eV": -4.71, "lower_mark_eV": -6.5, "upper_mark_eV": -2.6}, "Zn 3d": {"electrons_per_atom": 10.0, "centre_eV": -7.58, "lower_mark_eV": -7.9, "upper_mark_eV": -6.5}}, "states_at_the_fermi_level_per_eV_per_atom": 0.31, "mean_states_per_eV_per_atom_in_ranges_from_the_fermi_level": {"−1.5 to 0 eV": 0.35, "−0.3 to 0 eV": 0.27, "0 to 0.3 eV": 0.31, "0 to 1.5 eV": 0.28}, "shares_at_the_fermi_level_percent": {"Pd 4d": 28, "Au 5d": 7, "Zn 3d": 1, "the rest": 64}, "states_at_the_fermi_level_per_eV_per_atom_of_its_element": {"Pd 4d": 0.26, "Au 5d": 0.07, "Zn 3d": 0.008}}, "structure": {"cell": {"a": 2.99, "c": 10.2}, "sites": [["Pd", "2a", 0, 0, 0], ["Au", "2a", 0, 0, 0.3095], ["Zn", "2a", 0, 0, 0.6452]], "relaxed_in": "r²SCAN", "starting_structure": "a calculated one from the Alexandria database"}, "ground_state": {"method": "r²SCAN", "program": "our DFT code", "energy_above_hull_meV_per_atom": 44, "magnetic_order": "none"}, "notes_on_the_results": {"notes": ["Within 1.5 eV of the Fermi level the density of states, per eV and atom and averaged over about 0.1 eV, is highest (0.74) at the lower end of that range. Within 1.5 eV of the Fermi level it is lowest (0.25) at −0.25 eV.", "The rest of the states lies in shells that aren't named, such as most elements' outer s, or in no orbital, as between the atoms. At the Fermi level it is so large that the named shells are a poor description. Most metals' empty p shells aren't projected on, so their neighbours' counts and shares take in part of that weight."]}, "run_times": {"this_property": ["Our DFT code, r²SCAN single point with density of states (3 atoms, 12×12×12 k-mesh, 23×23×23 k-mesh for the density of states): 53 s on 4 vCPUs (Intel Xeon)."]}}